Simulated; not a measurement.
{"material": "amorphous SiO₂/largely crystalline HfO₂ with an oxide layer of 75% Sm and 25% Ga", "family": "dipole layers between amorphous silica and largely crystalline hafnia", "design": {"dopant": "Sm", "codopant": "Ga", "share": 25}, "added_cations_1e14_per_cm2": {"Ga": 1.81, "Sm": 5.44}, "method": "Learned potentials made this structure. NEP89 quenched the two films, and PET-MAD relaxed them, and then, with every mass set to 25 u, melted the middle of the stack at 5000 K, held it at 3200 K for 4.5 ps, cooled it to 1400 K in 9 ps and then to 100 K, and relaxed it. r²SCAN in our DFT code at 500 eV (PAW, Γ point, dipole correction) then relaxed it for up to 12 steps, towards 0.12 eV/Å. Atoms tagged 0 stayed where the potentials put them, and those tagged 2 moved as one body. The undoped stacks' and crystalline oxides' values were calculated beforehand in our DFT code, with the same PAW files. A threshold shift is the vacuum step of a blank, which is the same stack with a layer of HfO₂, less this stack's. The learned potential is poor for open 4f shells, so it melted Y in place of Sm, and only the DFT relaxation tells the two apart. There Sm is trivalent, with its 4f electrons held in the core, so their levels are left out of the gap.", "check_against_measurements": "This method missed its check: for six elements, differences between mean shifts were 0.32 V off, where 0.25 was allowed and predicting no change gives 0.44. That supports a large change's direction, and not its size. The other quantities are unchecked. No measured shift was compared for Ga. No measured shift was compared for Sm.", "limits": "There is no silicon channel, gate metal or fixed charge, and the layer was put at the interface by hand. The potentials have no explicit long-range electrostatics. PET-MAD's energies favour large dipoles more than r²SCAN's do, so it probably exaggerates differences between layers. The slab's free faces can set its gap. The melt's height is fixed by an assumed volume for each oxide, which the added thickness mostly repeats.", "note": "This is one small glass. Its step scatters from glass to glass by 0.6 to 1.2 V, depending on the layer, so only the mean of many is a prediction. A state's shares are as our DFT code divides it among the atoms, and another division would give other shares.", "caution": "Some of these results are doubtful; see the notes after them.", "zero_of_the_shifts": "The blank only adds HfO₂ to HfO₂, which should shift nothing, yet its vacuum step lies 0.26 ± 0.05 V from that of the stack with no layer, for an unknown cause. So the zero of these shifts is unsure by about that much, and those from the blank were mostly more negative than the measured ones.", "threshold_shift_of_all_cells_V": {"mean": -0.354, "standard_error": 0.072, "cells": 126, "mean_from_the_stack_with_no_layer": -0.102}, "r2SCAN": {"vacuum_step_hafnia_less_silica_eV": -0.364, "slab_gap_eV": 4.1, "highest_filled_state_shares": {"Si": 0.0, "O": 0.95, "Hf": 0.05, "Ga": 0.0, "Sm": 0.0}, "lowest_empty_state_shares": {"Si": 0.05, "O": 0.6, "Hf": 0.13, "Ga": 0.09, "Sm": 0.14}, "threshold_shift_V": -1.414, "largest_force_left_eV_per_angstrom": 0.099, "dopants": {"Ga": {"effective_coordination_number": 4.34, "oxygen_bond_angstrom": 1.901, "share_of_its_oxygens_on_Si": 0.38, "share_of_its_oxygens_on_Hf": 0.5}, "Sm": {"effective_coordination_number": 5.35, "oxygen_bond_angstrom": 2.342, "share_of_its_oxygens_on_Si": 0.39, "share_of_its_oxygens_on_Hf": 0.61}}, "Si_O_Si_bridges": 43, "oxygens_on_one_Si": 10, "O_O_bonds": 0}, "structure_from_the_learned_potentials": {"cell_angstrom": [10.5, 10.5, 29.0], "elements": "Si O O Si O O O O O O O O O O Si O O O O Si O Si O Si O O O Si O O Si O Si Si O O O O O Si O O Si Si Si Si Si O O O O O O Si Si O O O Si Si Si Si O O O O O O Si Si O O O O O Hf O O Hf Hf O O O Hf Hf O Hf O Hf O O Hf O O O O O O O O O O Hf Hf O Hf O Hf Hf Hf O O Hf O O O O O O O O Hf O O O O O O Hf O O Hf O Hf Hf O Hf O Hf Hf Hf O O O Ga O O O O O O O O Sm Sm Sm O O O Sm Sm O Ga Sm", "tags": "01100000110010110111111101010010011001101110101111100110110000110000011012222112121222122211122222122121112111112111221112112121122211112221212211111111111111111111", "positions_angstrom": [[5.218, 5.362, 7.894], [8.908, 6.283, 13.022], [7.97, 3.546, 9.26], [4.324, 3.213, 6.005], [1.137, 1.319, 5.821], [6.629, 0.207, 6.024], [0.399, 10.289, 7.975], [4.559, 6.758, 7.335], [2.905, 3.371, 9.981], [0.68, 6.011, 11.616], [2.836, 3.386, 5.363], [2.194, 7.564, 6.551], [0.846, 8.044, 9.793], [7.838, 1.337, 8.141], [1.67, 3.918, 9.044], [8.479, 5.921, 9.66], [4.456, 1.588, 6.134], [9.191, 9.506, 9.767], [6.569, 7.819, 9.869], [0.31, 10.402, 13.338], [5.681, 5.44, 9.426], [4.151, 10.091, 9.262], [3.298, 0.872, 9.75], [7.366, 5.695, 13.073], [0.028, 6.51, 5.403], [0.168, 8.818, 13.743], [10.154, 7.907, 7.556], [1.573, 6.692, 10.396], [5.563, 3.87, 5.129], [4.366, 4.037, 7.428], [8.577, 10.317, 11.043], [4.326, 9.26, 6.183], [7.028, 4.199, 5.831], [9.164, 4.607, 8.928], [2.517, 7.483, 16.189], [3.38, 8.829, 8.547], [7.637, 2.713, 6.039], [5.196, 7.993, 12.306], [9.694, 0.191, 12.152], [1.472, 2.885, 6.1], [2.991, 8.087, 13.509], [5.009, 9.79, 10.603], [6.07, 8.695, 11.149], [0.607, 7.782, 6.233], [3.8, 7.104, 12.487], [0.201, 0.11, 6.354], [10.418, 5.535, 12.993], [6.754, 6.059, 11.65], [4.817, 4.515, 15.611], [5.9, 9.617, 18.051], [4.176, 2.158, 11.968], [1.792, 2.91, 7.691], [9.182, 0.542, 6.042], [6.941, 6.249, 10.081], [7.226, 2.112, 9.444], [9.522, 5.233, 7.452], [5.604, 2.372, 9.731], [0.048, 3.871, 9.439], [10.381, 8.952, 8.788], [7.81, 1.194, 6.539], [5.103, 0.162, 6.575], [3.623, 8.076, 7.122], [1.855, 5.574, 9.188], [7.849, 1.232, 10.669], [5.194, 0.178, 8.183], [0.514, 9.245, 5.519], [6.644, 5.122, 7.126], [0.252, 3.848, 5.627], [9.777, 5.136, 5.865], [4.03, 2.225, 10.347], [4.073, 5.598, 12.958], [8.309, 4.967, 5.143], [9.607, 1.583, 18.025], [5.534, 8.511, 22.046], [5.535, 5.792, 21.862], [2.037, 7.047, 23.443], [2.036, 5.793, 21.862], [10.31, 0.838, 14.596], [8.913, 5.531, 19.747], [5.532, 1.791, 23.435], [2.201, 9.858, 17.987], [3.782, 0.498, 23.8], [3.898, 9.956, 20.216], [7.283, 9.629, 22.332], [0.284, 4.384, 22.349], [2.031, 3.266, 22.053], [7.864, 2.864, 17.599], [7.281, 2.938, 23.869], [9.031, 1.791, 23.438], [9.034, 3.27, 22.056], [1.812, 0.281, 12.98], [1.956, 4.342, 19.439], [4.095, 1.529, 18.625], [7.283, 8.193, 23.865], [2.027, 0.543, 21.848], [9.038, 5.797, 21.868], [9.031, 0.544, 21.849], [2.036, 8.513, 22.045], [10.095, 3.989, 13.198], [0.282, 2.938, 23.871], [5.532, 0.54, 21.848], [7.05, 4.117, 13.176], [3.784, 4.381, 22.342], [2.257, 0.581, 19.608], [0.16, 4.635, 20.266], [5.583, 5.385, 19.604], [3.785, 8.195, 23.864], [6.445, 5.51, 16.279], [4.294, 2.88, 16.815], [9.612, 0.159, 16.403], [7.367, 9.769, 20.191], [7.296, 1.714, 19.316], [5.535, 7.045, 23.444], [8.974, 9.693, 18.166], [6.879, 6.879, 19.673], [4.738, 6.623, 17.766], [7.281, 0.497, 23.804], [3.787, 5.75, 23.817], [8.91, 4.427, 18.152], [8.035, 9.664, 15.477], [1.616, 2.398, 19.335], [3.785, 9.63, 22.328], [7.225, 4.441, 20.288], [3.813, 4.547, 20.192], [7.285, 5.75, 23.822], [6.011, 4.227, 17.953], [9.035, 8.516, 22.054], [0.382, 10.057, 20.068], [6.457, 0.469, 15.508], [5.534, 3.265, 22.05], [0.292, 5.75, 23.825], [2.031, 1.791, 23.436], [6.017, 1.844, 16.894], [5.591, 0.502, 19.566], [7.515, 8.304, 18.496], [0.519, 6.237, 14.357], [0.286, 9.631, 22.33], [0.279, 0.496, 23.805], [9.037, 7.048, 23.45], [9.005, 0.536, 19.679], [7.284, 4.384, 22.347], [7.559, 7.176, 16.826], [3.782, 2.939, 23.865], [0.289, 8.194, 23.864], [1.552, 7.751, 14.576], [6.412, 1.487, 13.882], [3.822, 2.12, 15.027], [7.409, 9.4, 11.756], [9.341, 7.338, 19.085], [6.854, 6.46, 14.409], [7.73, 4.109, 15.815], [2.834, 4.196, 17.506], [8.274, 1.632, 15.951], [4.0, 8.944, 17.098], [3.812, 0.419, 13.472], [8.521, 2.722, 14.048], [3.002, 7.113, 11.039], [10.452, 8.697, 16.304], [4.736, 9.92, 15.31], [4.845, 3.672, 13.536], [8.906, 7.711, 14.981], [1.771, 6.309, 18.607], [3.024, 6.032, 17.239], [0.658, 8.244, 18.33]]}, "structure_after_r2SCAN": {"cell_angstrom": [10.5, 10.5, 29.0], "elements": "Si O O Si O O O O O O O O O O Si O O O O Si O Si O Si O O O Si O O Si O Si Si O O O O O Si O O Si Si Si Si Si O O O O O O Si Si O O O Si Si Si Si O O O O O O Si Si O O O O O Hf O O Hf Hf O O O Hf Hf O Hf O Hf O O Hf O O O O O O O O O O Hf Hf O Hf O Hf Hf Hf O O Hf O O O O O O O O Hf O O O O O O Hf O O Hf O Hf Hf O Hf O Hf Hf Hf O O O Ga O O O O O O O O Sm Sm Sm O O O Sm Sm O Ga Sm", "tags": "01100000110010110111111101010010011001101110101111100110110000110000011012222112121222122211122222122121112111112111221112112121122211112221212211111111111111111111", "positions_angstrom": [[5.218, 5.362, 7.894], [9.055, 5.948, 12.733], [8.002, 3.548, 9.27], [4.324, 3.213, 6.005], [1.137, 1.319, 5.821], [6.629, 0.207, 6.024], [0.399, 10.289, 7.975], [4.559, 6.758, 7.335], [2.925, 3.402, 9.948], [0.829, 5.916, 11.443], [2.836, 3.386, 5.363], [2.194, 7.564, 6.551], [0.88, 8.056, 9.755], [7.838, 1.337, 8.141], [1.695, 3.953, 9.014], [8.465, 5.946, 9.611], [4.456, 1.588, 6.134], [9.179, 9.491, 9.739], [6.504, 7.822, 9.786], [0.519, 10.137, 13.012], [5.668, 5.417, 9.424], [4.128, 10.102, 9.24], [3.266, 0.899, 9.625], [7.508, 5.426, 12.834], [0.028, 6.51, 5.403], [0.248, 8.567, 13.304], [10.154, 7.907, 7.556], [1.665, 6.709, 10.294], [5.563, 3.87, 5.129], [4.366, 4.037, 7.428], [8.569, 10.312, 11.005], [4.326, 9.26, 6.183], [7.028, 4.199, 5.831], [9.179, 4.624, 8.929], [2.793, 7.043, 16.054], [3.38, 8.829, 8.547], [7.637, 2.713, 6.039], [5.201, 8.026, 12.278], [9.689, 0.215, 12.112], [1.472, 2.885, 6.1], [3.047, 8.038, 13.499], [4.977, 9.812, 10.601], [6.059, 8.688, 11.087], [0.607, 7.782, 6.233], [3.829, 7.075, 12.435], [0.201, 0.11, 6.354], [10.614, 5.313, 12.775], [6.769, 6.103, 11.597], [4.987, 4.302, 15.507], [6.367, 9.282, 17.769], [4.193, 2.036, 11.842], [1.792, 2.91, 7.691], [9.182, 0.542, 6.042], [6.928, 6.264, 10.024], [7.23, 2.127, 9.431], [9.522, 5.233, 7.452], [5.609, 2.387, 9.654], [0.081, 3.928, 9.433], [10.381, 8.952, 8.788], [7.81, 1.194, 6.539], [5.103, 0.162, 6.575], [3.623, 8.076, 7.122], [1.936, 5.606, 9.062], [7.854, 1.241, 10.656], [5.194, 0.178, 8.183], [0.514, 9.245, 5.519], [6.644, 5.122, 7.126], [0.252, 3.848, 5.627], [9.777, 5.136, 5.865], [4.023, 2.218, 10.254], [4.101, 5.565, 12.852], [8.309, 4.967, 5.143], [9.975, 1.262, 17.707], [5.971, 8.128, 21.739], [5.972, 5.409, 21.554], [2.474, 6.663, 23.136], [2.473, 5.41, 21.554], [10.835, 0.513, 14.391], [9.317, 5.136, 19.428], [5.969, 1.408, 23.128], [2.561, 9.603, 17.638], [4.219, 0.115, 23.492], [4.329, 9.547, 19.882], [7.72, 9.246, 22.024], [0.721, 4.001, 22.042], [2.468, 2.883, 21.746], [8.21, 2.522, 17.266], [7.718, 2.555, 23.562], [9.468, 1.408, 23.13], [9.471, 2.886, 21.749], [1.946, -0.013, 12.408], [2.377, 3.948, 19.23], [4.506, 1.166, 18.371], [7.72, 7.81, 23.558], [2.464, 0.159, 21.541], [9.475, 5.414, 21.56], [9.468, 0.161, 21.541], [2.473, 8.13, 21.738], [10.418, 3.748, 12.883], [0.719, 2.554, 23.563], [5.969, 0.157, 21.54], [7.214, 3.856, 12.744], [4.221, 3.998, 22.034], [2.672, 0.214, 19.323], [0.536, 4.212, 19.951], [5.996, 5.019, 19.353], [4.222, 7.811, 23.557], [6.735, 5.175, 16.105], [4.636, 2.507, 16.632], [9.99, -0.107, 16.101], [7.825, 9.399, 19.891], [7.709, 1.334, 18.998], [5.972, 6.662, 23.137], [9.455, 9.318, 17.836], [7.311, 6.504, 19.392], [5.138, 6.193, 17.561], [7.718, 0.113, 23.497], [4.224, 5.366, 23.509], [9.214, 4.143, 17.756], [8.392, 9.4, 15.212], [1.99, 1.998, 19.084], [4.222, 9.246, 22.02], [7.653, 4.051, 19.98], [4.266, 4.116, 19.916], [7.722, 5.367, 23.514], [6.372, 3.812, 17.707], [9.472, 8.132, 21.746], [0.803, 9.676, 19.782], [6.79, 0.162, 15.191], [5.971, 2.882, 21.743], [0.729, 5.367, 23.518], [2.468, 1.408, 23.129], [6.384, 1.501, 16.593], [6.028, 0.137, 19.28], [7.96, 7.952, 18.255], [0.642, 6.033, 14.152], [0.723, 9.248, 22.022], [0.716, 0.113, 23.498], [9.474, 6.665, 23.143], [9.444, 0.175, 19.36], [7.721, 4.0, 22.04], [7.844, 6.858, 16.565], [4.219, 2.556, 23.558], [0.726, 7.811, 23.556], [1.614, 7.582, 14.556], [6.668, 1.162, 13.568], [4.101, 1.821, 14.85], [7.41, 9.368, 11.677], [9.742, 6.939, 18.751], [7.0, 6.094, 14.212], [7.915, 3.748, 15.465], [3.13, 3.753, 17.297], [8.652, 1.33, 15.599], [4.4, 8.566, 16.863], [3.982, 0.076, 13.199], [8.776, 2.365, 13.579], [3.073, 7.16, 10.964], [10.933, 8.367, 15.875], [5.091, 9.601, 15.047], [4.95, 3.552, 13.368], [9.098, 7.377, 14.674], [2.258, 5.887, 18.433], [3.432, 5.565, 16.974], [1.132, 7.828, 18.026]]}, "notes_on_the_results": {"known_limit": "Where our DFT code holds a lanthanide's 4f shell in the core, it uses pslibrary's PAW files with an added f projector. That projector was set by agreement with VASP, so a repeat in VASP isn't wholly independent. "}, "run_times": ["melt and quench of 2 cells with the learned potential PET-MAD, 64 runs (164 atoms): 3,313 to 5,301 s each on 4 vCPUs (AMD EPYC, Intel Xeon).", "r²SCAN relaxation in our DFT code, 128 runs (164 atoms): 157 to 1,051 s each on 16 vCPUs (AMD EPYC, Intel Xeon).", "HSE06 single point in our DFT code, 4 runs (164 atoms): 526 to 1,251 s each on 16 vCPUs (AMD EPYC, Intel Xeon)."]}